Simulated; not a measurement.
{"material": "amorphous SiO₂/largely crystalline HfO₂ with an oxide layer of 75% Ho and 25% Ge", "family": "dipole layers between amorphous silica and largely crystalline hafnia", "design": {"dopant": "Ho", "codopant": "Ge", "share": 25}, "added_cations_1e14_per_cm2": {"Ge": 1.81, "Ho": 5.44}, "method": "Learned potentials made this structure. NEP89 quenched the two films, and PET-MAD relaxed them, and then, with every mass set to 25 u, melted the middle of the stack at 5000 K, held it at 3200 K for 4.5 ps, cooled it to 1400 K in 9 ps and then to 100 K, and relaxed it. r²SCAN in our DFT code at 500 eV (PAW, Γ point, dipole correction) then relaxed it for up to 12 steps, towards 0.12 eV/Å. Atoms tagged 0 stayed where the potentials put them, and those tagged 2 moved as one body. The undoped stacks' and crystalline oxides' values were calculated beforehand in our DFT code, with the same PAW files. A threshold shift is the vacuum step of a blank, which is the same stack with a layer of HfO₂, less this stack's. The learned potential is poor for open 4f shells, so it melted Y in place of Ho, and only the DFT relaxation tells the two apart. There Ho is trivalent, with its 4f electrons held in the core, so their levels are left out of the gap.", "check_against_measurements": "This method missed its check: for six elements, differences between mean shifts were 0.32 V off, where 0.25 was allowed and predicting no change gives 0.44. That supports a large change's direction, and not its size. The other quantities are unchecked. No measured shift was compared for Ge. No measured shift was compared for Ho.", "limits": "There is no silicon channel, gate metal or fixed charge, and the layer was put at the interface by hand. The potentials have no explicit long-range electrostatics. PET-MAD's energies favour large dipoles more than r²SCAN's do, so it probably exaggerates differences between layers. The slab's free faces can set its gap. The melt's height is fixed by an assumed volume for each oxide, which the added thickness mostly repeats.", "note": "This is one small glass. Its step scatters from glass to glass by 0.6 to 1.2 V, depending on the layer, so only the mean of many is a prediction. A state's shares are as our DFT code divides it among the atoms, and another division would give other shares.", "caution": "Some of these results are doubtful; see the notes after them.", "zero_of_the_shifts": "The blank only adds HfO₂ to HfO₂, which should shift nothing, yet its vacuum step lies 0.26 ± 0.05 V from that of the stack with no layer, for an unknown cause. So the zero of these shifts is unsure by about that much, and those from the blank were mostly more negative than the measured ones.", "threshold_shift_of_all_cells_V": {"mean": -0.332, "standard_error": 0.077, "cells": 127, "mean_from_the_stack_with_no_layer": -0.067}, "r2SCAN": {"vacuum_step_hafnia_less_silica_eV": -1.622, "slab_gap_eV": 4.115, "highest_filled_state_shares": {"Si": 0.04, "O": 0.95, "Hf": 0.0, "Ho": 0.01, "Ge": 0.0}, "lowest_empty_state_shares": {"Si": 0.0, "O": 0.39, "Hf": 0.6, "Ho": 0.0, "Ge": 0.0}, "threshold_shift_V": -0.47, "largest_force_left_eV_per_angstrom": 0.114, "dopants": {"Ge": {"effective_coordination_number": 3.9, "oxygen_bond_angstrom": 1.755, "share_of_its_oxygens_on_Si": 0.62, "share_of_its_oxygens_on_Hf": 0.38}, "Ho": {"effective_coordination_number": 5.07, "oxygen_bond_angstrom": 2.235, "share_of_its_oxygens_on_Si": 0.5, "share_of_its_oxygens_on_Hf": 0.5}}, "Si_O_Si_bridges": 40, "oxygens_on_one_Si": 16, "O_O_bonds": 0}, "structure_from_the_learned_potentials": {"cell_angstrom": [10.5, 10.5, 29.0], "elements": "Si O Si Si Si O O O O Si O O Si O O O O O Si O O Si O O Si Si O Si O Si O O O O Si O O Si O Si O O O Si Si O Si Si Si O Si O O O Si O O O O O O O O Si O O O O O Si O O O Hf Hf Hf Hf Hf Hf O Hf O Hf O O O O O Hf Hf O O O O Hf O O O Hf O O O O O Hf O O O O Hf Hf Hf Hf O O O O O O O O Hf O Hf O O O Hf O O O O Hf O O O O Hf O Hf O O Hf O Ho Ho O O O Ho O Ho Ho O Ge O O Ho O O O O O Ge O", "tags": "111101100011101111100011001001100010010001111001001111000110010000110111121221211111212122211222211112121211212212112211112112211122112222221222111111111111111111111", "positions_angstrom": [[0.774, 10.069, 14.617], [8.762, 9.825, 11.794], [6.745, 7.605, 11.863], [2.657, 7.903, 9.202], [8.864, 7.868, 6.24], [0.443, 0.625, 11.323], [0.632, 5.487, 10.786], [5.533, 2.681, 6.578], [7.373, 4.471, 5.938], [2.384, 2.802, 8.794], [3.438, 4.711, 15.759], [9.306, 3.78, 10.224], [5.54, 4.658, 11.612], [10.433, 10.126, 8.469], [3.295, 9.387, 9.239], [8.793, 1.064, 9.749], [9.801, 7.597, 9.893], [3.215, 1.594, 9.616], [8.301, 7.354, 9.311], [9.747, 3.645, 5.289], [7.304, 3.575, 8.382], [9.928, 2.061, 5.669], [6.086, 6.152, 12.044], [0.538, 1.149, 14.392], [4.35, 5.27, 8.698], [6.373, 3.944, 7.088], [1.959, 7.66, 10.64], [0.784, 9.171, 7.457], [3.167, 4.187, 8.579], [3.251, 6.157, 16.331], [0.838, 3.26, 12.194], [6.188, 0.344, 5.559], [8.029, 0.079, 7.404], [1.421, 7.861, 8.142], [0.338, 3.894, 10.836], [2.064, 2.247, 7.33], [4.922, 0.519, 7.912], [7.192, 2.246, 12.685], [10.311, 8.581, 6.32], [8.949, 4.845, 6.071], [3.718, 6.763, 8.777], [0.076, 7.543, 12.414], [7.87, 7.674, 13.034], [8.56, 4.426, 8.958], [4.13, 0.269, 9.259], [1.906, 10.106, 6.773], [2.13, 1.106, 6.197], [9.371, 0.756, 11.263], [5.07, 1.144, 6.412], [5.334, 5.141, 7.429], [5.343, 10.354, 11.829], [5.591, 8.745, 12.281], [5.376, 0.07, 10.257], [7.909, 5.807, 9.469], [7.746, 10.481, 5.799], [3.649, 1.097, 5.613], [9.071, 6.394, 5.566], [5.114, 4.86, 10.064], [6.693, 3.488, 11.75], [9.815, 1.931, 7.298], [0.899, 1.515, 5.198], [3.881, 0.062, 12.414], [9.45, 4.824, 7.628], [9.256, 0.728, 8.237], [8.181, 7.773, 7.726], [7.981, 8.925, 5.359], [4.392, 4.224, 12.633], [8.719, 1.882, 12.291], [8.751, 1.072, 5.082], [0.463, 7.065, 10.919], [7.218, 8.011, 10.355], [1.09, 3.113, 9.621], [1.551, 9.261, 19.626], [7.01, 9.222, 23.489], [3.317, 0.842, 16.182], [8.76, 6.638, 22.39], [5.257, 1.386, 22.388], [3.38, 5.416, 19.769], [5.258, 6.636, 22.391], [7.077, 6.822, 18.208], [7.151, 5.468, 19.722], [5.25, 1.181, 20.264], [8.565, 2.533, 18.588], [8.916, 4.165, 19.664], [1.756, 0.017, 23.859], [1.552, 4.161, 19.77], [0.013, 5.229, 21.911], [1.819, 6.554, 20.293], [0.009, 9.225, 23.49], [1.758, 6.636, 22.395], [0.005, 10.479, 21.906], [1.838, 1.139, 20.272], [3.51, 1.065, 18.322], [3.506, 10.474, 21.904], [0.009, 3.973, 23.492], [7.01, 2.499, 22.1], [1.756, 2.823, 23.915], [5.25, 6.114, 20.257], [8.671, 8.078, 17.813], [5.117, 2.049, 16.527], [8.768, 6.538, 20.316], [8.76, 8.074, 23.917], [10.221, 9.64, 17.779], [5.258, 0.015, 23.86], [6.956, 10.273, 19.857], [0.01, 7.755, 22.1], [10.474, 1.759, 18.619], [6.672, 3.734, 18.69], [8.756, 0.015, 23.864], [1.383, 8.508, 17.704], [8.76, 1.387, 22.39], [3.509, 9.222, 23.488], [10.362, 10.477, 19.699], [1.758, 8.076, 23.918], [5.328, 9.16, 19.508], [8.617, 2.239, 16.582], [7.01, 10.472, 21.904], [3.508, 7.749, 22.102], [6.969, 1.102, 18.283], [8.624, 9.207, 19.665], [4.145, 7.282, 15.549], [5.25, 2.339, 18.555], [0.008, 2.507, 22.097], [1.904, 2.509, 18.764], [0.041, 7.151, 18.45], [7.009, 7.749, 22.101], [8.755, 5.265, 23.862], [3.454, 10.106, 19.736], [8.632, 1.218, 20.252], [1.823, 9.572, 13.509], [5.258, 2.823, 23.914], [3.505, 5.222, 21.908], [0.014, 5.514, 19.656], [3.795, 3.596, 18.98], [7.006, 5.223, 21.906], [3.508, 2.5, 22.101], [5.256, 5.264, 23.864], [3.507, 3.971, 23.492], [8.76, 2.824, 23.917], [1.756, 1.388, 22.386], [3.331, 9.05, 17.911], [5.259, 8.074, 23.915], [7.009, 3.971, 23.49], [1.758, 5.266, 23.871], [1.968, 1.415, 12.53], [4.669, 3.427, 14.593], [1.671, 6.769, 16.343], [1.898, 2.283, 16.774], [6.828, 2.512, 14.256], [0.06, 2.85, 15.686], [9.819, 9.321, 14.475], [6.959, 0.841, 15.986], [3.808, 8.853, 13.934], [1.686, 9.834, 15.999], [9.323, 8.631, 12.927], [6.426, 0.805, 12.495], [0.081, 4.807, 14.881], [5.294, 8.156, 17.392], [7.24, 9.264, 16.99], [9.334, 7.092, 16.185], [4.778, 10.001, 15.544], [3.715, 6.298, 17.91], [0.013, 4.645, 17.578], [0.033, 5.837, 16.244], [3.294, 1.796, 14.471]]}, "structure_after_r2SCAN": {"cell_angstrom": [10.5, 10.5, 29.0], "elements": "Si O Si Si Si O O O O Si O O Si O O O O O Si O O Si O O Si Si O Si O Si O O O O Si O O Si O Si O O O Si Si O Si Si Si O Si O O O Si O O O O O O O O Si O O O O O Si O O O Hf Hf Hf Hf Hf Hf O Hf O Hf O O O O O Hf Hf O O O O Hf O O O Hf O O O O O Hf O O O O Hf Hf Hf Hf O O O O O O O O Hf O Hf O O O Hf O O O O Hf O O O O Hf O Hf O O Hf O Ho Ho O O O Ho O Ho Ho O Ge O O Ho O O O O O Ge O", "tags": "111101100011101111100011001001100010010001111001001111000110010000110111121221211111212122211222211112121211212212112211112112211122112222221222111111111111111111111", "positions_angstrom": [[0.581, 10.31, 14.552], [8.641, 9.942, 11.79], [6.64, 7.722, 11.846], [2.66, 7.906, 9.198], [8.864, 7.868, 6.24], [0.32, 0.766, 11.339], [0.565, 5.573, 10.767], [5.533, 2.681, 6.578], [7.373, 4.471, 5.938], [2.384, 2.802, 8.794], [3.198, 5.126, 15.691], [9.316, 3.79, 10.194], [5.467, 4.787, 11.596], [10.433, 10.126, 8.469], [3.333, 9.377, 9.251], [8.742, 1.113, 9.72], [9.74, 7.688, 9.906], [3.193, 1.585, 9.602], [8.255, 7.386, 9.316], [9.747, 3.645, 5.289], [7.304, 3.575, 8.382], [9.928, 2.061, 5.669], [5.923, 6.3, 12.051], [0.293, 1.365, 14.27], [4.35, 5.27, 8.698], [6.373, 3.944, 7.088], [1.928, 7.713, 10.631], [0.784, 9.171, 7.457], [3.167, 4.187, 8.579], [2.927, 6.565, 16.276], [0.734, 3.415, 12.263], [6.188, 0.344, 5.559], [8.029, 0.079, 7.404], [1.421, 7.861, 8.142], [0.314, 3.977, 10.846], [2.064, 2.247, 7.33], [4.922, 0.519, 7.912], [7.062, 2.417, 12.688], [10.311, 8.581, 6.32], [8.949, 4.845, 6.071], [3.718, 6.763, 8.777], [0.026, 7.672, 12.393], [7.8, 7.748, 12.98], [8.548, 4.446, 8.951], [4.13, 0.28, 9.256], [1.906, 10.106, 6.773], [2.13, 1.106, 6.197], [9.249, 0.879, 11.267], [5.07, 1.144, 6.412], [5.334, 5.141, 7.429], [5.292, 10.505, 11.835], [5.526, 8.903, 12.297], [5.379, 0.173, 10.266], [7.915, 5.828, 9.489], [7.746, 10.481, 5.799], [3.649, 1.097, 5.613], [9.071, 6.394, 5.566], [5.141, 4.916, 10.035], [6.642, 3.652, 11.724], [9.815, 1.931, 7.298], [0.899, 1.515, 5.198], [3.818, 0.274, 12.371], [9.45, 4.824, 7.628], [9.256, 0.728, 8.237], [8.181, 7.773, 7.726], [7.981, 8.925, 5.359], [4.259, 4.325, 12.528], [8.584, 2.014, 12.288], [8.751, 1.072, 5.082], [0.418, 7.153, 10.908], [7.132, 8.049, 10.323], [1.156, 3.154, 9.718], [1.204, 9.813, 19.577], [6.637, 9.807, 23.392], [2.975, 1.212, 16.149], [8.387, 7.223, 22.293], [4.885, 1.971, 22.291], [3.012, 5.919, 19.696], [4.885, 7.22, 22.294], [6.673, 7.34, 18.131], [6.769, 5.995, 19.636], [4.897, 1.764, 20.165], [8.241, 3.075, 18.461], [8.533, 4.69, 19.593], [1.384, 0.602, 23.762], [1.211, 4.656, 19.758], [-0.36, 5.814, 21.814], [1.469, 7.094, 20.186], [-0.364, 9.81, 23.393], [1.385, 7.221, 22.298], [-0.368, 11.064, 21.809], [1.502, 1.72, 20.168], [3.151, 1.601, 18.229], [3.134, 11.059, 21.807], [-0.364, 4.558, 23.395], [6.637, 3.084, 22.003], [1.383, 3.408, 23.818], [4.875, 6.657, 20.175], [8.328, 8.515, 17.753], [4.793, 2.469, 16.437], [8.386, 7.082, 20.203], [8.387, 8.659, 23.82], [9.914, 10.064, 17.7], [4.885, 0.6, 23.764], [6.615, 10.842, 19.768], [-0.363, 8.34, 22.003], [10.118, 2.242, 18.534], [6.317, 4.276, 18.567], [8.384, 0.6, 23.768], [1.072, 8.927, 17.703], [8.387, 1.972, 22.293], [3.136, 9.807, 23.391], [10.001, 10.988, 19.592], [1.386, 8.661, 23.822], [4.995, 9.74, 19.42], [8.351, 2.667, 16.472], [6.638, 11.057, 21.807], [3.135, 8.334, 22.006], [6.638, 1.651, 18.179], [8.264, 9.757, 19.566], [3.853, 7.684, 15.528], [4.896, 2.883, 18.441], [-0.365, 3.092, 22.0], [1.525, 3.055, 18.626], [-0.309, 7.606, 18.397], [6.637, 8.334, 22.004], [8.383, 5.85, 23.765], [3.102, 10.669, 19.665], [8.268, 1.786, 20.155], [1.72, 9.858, 13.507], [4.886, 3.408, 23.817], [3.132, 5.807, 21.811], [-0.346, 5.988, 19.601], [3.418, 4.134, 18.813], [6.633, 5.808, 21.809], [3.135, 3.085, 22.004], [4.884, 5.849, 23.767], [3.134, 4.556, 23.395], [8.387, 3.408, 23.82], [1.383, 1.973, 22.289], [3.006, 9.56, 17.887], [4.886, 8.659, 23.818], [6.636, 4.556, 23.393], [1.386, 5.851, 23.774], [1.868, 1.572, 12.475], [4.374, 3.75, 14.55], [1.332, 7.139, 16.28], [1.519, 2.672, 16.629], [6.6, 2.779, 14.212], [-0.25, 3.126, 15.435], [9.725, 9.422, 14.423], [6.646, 1.275, 15.962], [3.68, 9.17, 13.922], [1.41, 10.188, 15.979], [9.236, 8.73, 12.881], [6.338, 0.95, 12.561], [-0.232, 5.146, 14.834], [4.947, 8.671, 17.335], [6.94, 9.736, 16.907], [8.945, 7.371, 16.201], [4.483, 10.366, 15.565], [3.343, 6.797, 17.853], [-0.272, 5.026, 17.574], [-0.289, 6.176, 16.195], [3.03, 2.115, 14.406]]}, "notes_on_the_results": {"known_limit": "Where our DFT code holds a lanthanide's 4f shell in the core, it uses pslibrary's PAW files with an added f projector. That projector was set by agreement with VASP, so a repeat in VASP isn't wholly independent. "}, "run_times": ["melt and quench of 2 cells with the learned potential PET-MAD, 64 runs (165 atoms): 2,125 to 6,753 s each on 4 vCPUs (AMD EPYC, Intel Xeon).", "r²SCAN relaxation in our DFT code, 128 runs (165 atoms): 125 to 867 s each on 16 vCPUs (AMD EPYC, Intel Xeon).", "HSE06 single point in our DFT code, 4 runs (165 atoms): 452 to 1,089 s each on 16 vCPUs (AMD EPYC, Intel Xeon)."]}